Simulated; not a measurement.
{"formula": "MoPt9Cu2", "space_group": "P4/mmm", "property": "optical response and colour of a metal", "method": {"name": "r²SCAN", "program": "dft", "known_error": "In our tests on 21 metals, its reflectance near 633 nm missed the measured one by 4 percentage points in the median, but by 19 to 28 in copper, TiN and AuAl₂, and in an earlier test by 38 in VN."}, "notes": ["The spectrum is that of independent particles, without local fields or spin–orbit coupling. The free electrons' damping isn't calculated, but taken as 0.1 eV. The transitions between bands are smeared by 0.1 eV, and their lifetimes, which would smooth peaks and dips, are left out.", "A reflectance is a flat surface's at normal incidence, and the colour is that of its mirror reflection in daylight. They and ε are means over polarisations. The film is free-standing and has that mean ε, and the sunlight is AM1.5G. The sphere is far smaller than the wavelength, and a value for a range is a mean over photon energy.", "The lowest plasmon is taken as the first energy at which ε₁ rises through zero with an ε₂ under 2, or under 5 if that zero is sharp."], "structure": {"cell": {"a": 3.889, "c": 11.642}, "sites": [["Mo", "1a", 0, 0, 0], ["Pt", "1c", 0.5, 0.5, 0], ["Pt", "2e", 0, 0.5, 0.5], ["Pt", "2h", 0.5, 0.5, 0.3345], ["Pt", "4i", 0, 0.5, 0.167], ["Cu", "2g", 0, 0, 0.3374]], "relaxed_in": "r²SCAN", "starting_structure": "a calculated one from the Alexandria database"}, "values": {"unscreened_plasma_energy_of_free_electrons_eV": 4.22, "least_unscreened_plasma_energy_over_polarisations_eV": 3.23, "polarisation_of_plasmon_and_onset": "across c", "lowest_plasmon_eV": null, "interband_onset_eV": null, "reflectance_percent": {"450 nm": 68, "550 nm": 69, "633 nm": 73, "650 nm": 73}, "permittivity_at_633_nm": {"ε1": -19, "ε2": 32}, "interband_ε2": {"0.5 eV": 117, "0.75 eV": 83, "1 eV": 71, "1.25 eV": 68, "1.5 eV": 60, "2 eV": 30, "3 eV": 16, "5 eV": 5.6}, "plasmonic_quality_−ε1/ε2_at_633_nm": 0.6, "colour_CIELAB": {"L*": 87, "a*": 2, "b*": 2, "C*": 3}, "sunlight_absorbed_by_an_opaque_piece_percent": 28, "daylight_through_a_10_nm_film_percent": 14, "width_of_hyperbolic_range_eV": 0.0, "absorption_of_a_small_sphere_in_water_um2_per_um3": {"400 to 700 nm": 9.9, "700 to 1350 nm": 2.2}, "mean_interband_ε2_from_800_to_2500_nm": 77}, "ground_state": {"method": "r²SCAN", "program": "dft", "energy_above_hull_meV_per_atom": 30, "magnetic_order": "none"}, "notes_on_the_results": {"notes": ["The free electrons' plasma energy is 4.22 eV (4.6 across c and 3.2 along c). The plasmon is given for light polarised across c, where the crystal conducts best. That polarisation's ε₁ first rises through zero at 7.26 eV, but with an ε₂ of 4.0 that is too damped to count as a plasmon. With such a loss a zero counts only if its width is under a fifth of its energy, and this one's width is 6.30 eV. That polarisation has no plasmon up to 24 eV.", "For light polarised across c, the ε₂ of the transitions between bands is already over 1 at 0.3 eV, the lowest energy that is looked at, so no onset is given.", "The absorption of a small sphere of it in water has no strong, clear peak between 0.5 and 5 eV, but rises to 94 μm² per μm³ by 5 eV. The sphere's plasmon needs ε₁ near −3.5 and a small ε₂.", "From 0.81 eV to 1.39 eV, ε₁ is negative for one polarisation and positive for another, and that is the widest of several such stretches. But to count as hyperbolic it has to be larger in size than ε₂ in both, and no such range is 0.05 eV wide. Within that stretch it comes nearest at 1.29 eV, where ε is −15 + 68i across c and 17 + 75i along c."]}, "run_times": {"this_property": ["r²SCAN single point with independent-particle optics (12 atoms, 324 k-points, 162-point k-mesh for the optics, 214 bands, k·p interpolation between the k-points): 2.2 min on 4 vCPUs (AMD EPYC)."]}}